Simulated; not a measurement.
{"formula": "C10H14", "space_group": "P2_1/c", "property": "orbital make-up of the electronic states", "method": {"name": "r²SCAN+rVV10, with Löwdin's projections of the states", "program": "our DFT code", "known_error": "In our tests on 61 crystals, our DFT code and VASP agreed within 0.05 eV on a centre and 1 point on a share nine times in ten, but another choice of orbitals often changes a share by 10 to 60% of itself, and typically moves a centre by 0.1 eV, or by 0.3 for an early metal's d and 0.7 for a metal's p."}, "notes": ["Our DFT code projects the states on free atoms' orbitals, made orthogonal by Löwdin's method, and our own script averages over energy, so counts and shares are approximate.", "A shell's centre is the mean energy of the middle 80% of its filled states, over all its element's atoms, and its marks are the means around their 10% and 90% points. Its count includes its share of the bonds, so a formally empty shell has one too.", "Energies are from the valence-band top, and states are counted down to −12 eV, or −17 for C 2p. A shell may have gaps between its marks, so its centre is a mean and needn't be a level. Weight in a distant band can pull a mark far out, and the centre too.", "The shares of the highest filled and the lowest empty state are means over any states that are degenerate with them. Those within 0.3 eV can differ, since a flatter band nearby can outweigh that state.", "The rest of the states lies in shells that aren't named, such as most elements' outer s, or in no orbital, as between the atoms.", "The remaining notes are on the crystal's structure and ground state.", "In a crystal of molecules, the gap in r²SCAN+rVV10 was typically 35 to 45% narrower than by G₀W₀ in our tests."], "structure": {"cell": {"a": 8.532, "b": 5.988, "c": 8.374, "beta": 110.53}, "sites": [["C", "4e", -0.0049, 0.1985, 0.4138], ["C", "4e", 0.134, 0.5445, 0.1537], ["C", "4e", 0.127, 0.1542, 0.5644], ["C", "4e", 0.2742, 0.592, 0.3189], ["C", "4e", 0.3903, 0.7216, 0.8032], ["H", "4e", -0.0074, 0.1457, 0.8468], ["H", "4e", 0.221, 0.6399, 0.4156], ["H", "4e", 0.2258, 0.2768, 0.6141], ["H", "4e", 0.3462, 0.0609, 0.8642], ["H", "4e", 0.3212, 0.5653, 0.7659], ["H", "4e", 0.445, 0.7373, 0.2068], ["H", "4e", 0.4924, 0.6924, 0.9239]], "relaxed_in": "r²SCAN+rVV10", "starting_structure": "a measured one from the Crystallography Open Database"}, "values": {"filled_shells": {"C 2p": {"electrons_per_atom": 3.2, "centre_eV": -4.75, "lower_mark_eV": -10.5, "upper_mark_eV": -1.3}, "H 1s": {"electrons_per_atom": 0.7, "centre_eV": -5.03, "lower_mark_eV": -10.0, "upper_mark_eV": -2.5}}, "shares_within_0.3_eV_of_the_valence_band_top_percent": {"C 2p": 94, "H 1s": 4, "the rest": 1}, "shares_within_0.3_eV_of_the_conduction_band_bottom_percent": {"C 2p": 89, "H 1s": 2, "the rest": 9}, "shares_of_the_highest_filled_state_percent": {"C 2p": 95, "H 1s": 4, "the rest": 1}, "shares_of_the_lowest_empty_state_percent": {"C 2p": 90, "H 1s": 1, "the rest": 8}}, "ground_state": {"method": "r²SCAN+rVV10", "program": "our DFT code", "energy_above_hull_meV_per_atom": 83, "magnetic_order": "none"}, "notes_on_the_results": {"notes": ["The remaining notes are on the crystal's structure and ground state.", "Its volume ends 11% smaller and its cell's c ends 7% shorter than in the measured structure from which it began. The calculation leaves out thermal and zero-point expansion."]}, "run_times": {"this_property": ["Our DFT code, r²SCAN+rVV10 single point with density of states (48 atoms, 80 k-points, 490-point k-mesh for the density of states): 44 s on 16 vCPUs (AMD EPYC)."]}}